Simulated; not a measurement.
{"formula": "SrCa2Ti2O7", "space_group": "I4/mmm", "property": "electric field gradients and quadrupole couplings", "method": {"name": "r²SCAN", "program": "dft", "known_error": "In our tests on 74 crystals, 83 quadrupole couplings of various elements lay typically 10% from the measured ones, and within 25% four times in five, though small ones can be far off."}, "notes": ["The gradients are for atoms at rest. Vzz is the tensor's principal value of largest size. A coupling is the size of eQVzz/h, for the isotope's tabulated quadrupole moment Q (Stone, IAEA, INDC(NDS)-0833, 2021). A site's number counts its element's sites in the structure's order.", "The remaining notes are on the crystal's structure and ground state.", "The gap in r²SCAN is typically 20 to 30% too narrow, by our tests."], "values": {"sites": {"Sr": {"Vzz_1e21_V_per_m2": 2.15, "asymmetry": 0.0, "isotope": "87Sr", "quadrupole_coupling_size_MHz": 15.8, "highest_NQR_line_MHz": 2.64}, "Ca": {"Vzz_1e21_V_per_m2": -3.85, "asymmetry": 0.0, "isotope": "43Ca", "quadrupole_coupling_size_MHz": 3.8, "highest_NQR_line_MHz": 0.813}, "Ti": {"Vzz_1e21_V_per_m2": -0.29, "asymmetry": 0.0, "Vzz_axis": "along c (towards a neighbouring O)", "isotope": "49Ti", "quadrupole_coupling_size_MHz": 1.76, "highest_NQR_line_MHz": 0.376}, "O1": {"Vzz_1e21_V_per_m2": 1.51, "asymmetry": 0.0, "isotope": "17O", "quadrupole_coupling_size_MHz": 0.933, "highest_NQR_line_MHz": 0.28}, "O2": {"Vzz_1e21_V_per_m2": -1.33, "asymmetry": 0.0, "isotope": "17O", "quadrupole_coupling_size_MHz": 0.823, "highest_NQR_line_MHz": 0.247}, "O3": {"Vzz_1e21_V_per_m2": -1.19, "asymmetry": 0.75, "isotope": "17O", "quadrupole_coupling_size_MHz": 0.736, "highest_NQR_line_MHz": 0.203}}}, "structure": {"cell": {"a": 3.869, "c": 19.597}, "sites": [["Sr", "2a", 0, 0, 0], ["Ca", "4e", 0, 0, 0.1854], ["Ti", "4e", 0, 0, 0.3975], ["O", "2b", 0, 0, 0.5], ["O", "4e", 0, 0, 0.2998], ["O", "8g", 0, 0.5, 0.1013]], "relaxed_in": "r²SCAN", "starting_structure": "a calculated one, made by putting other elements into a structure from the Materials Project or the Crystallography Open Database and relaxing it with the learned potential PET-OMat"}, "ground_state": {"method": "r²SCAN", "program": "dft", "energy_above_hull_meV_per_atom": 21, "magnetic_order": "none"}, "run_times": {"this_property": ["r²SCAN single point with electric field gradients (12 atoms, 256 k-points): 9 s on 4 vCPUs (AMD EPYC)."]}}